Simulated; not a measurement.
{"formula": "YbPtIn4", "space_group": "Cmcm", "property": "electric field gradients and quadrupole couplings", "method": {"name": "r²SCAN", "program": "dft", "known_error": "These runs use's own PAW data, which differ from the ground state's."}, "notes": ["The gradients are for atoms at rest. Vzz is the tensor's principal value of largest size. A coupling is the size of eQVzz/h, for the isotope's tabulated quadrupole moment Q (Stone, IAEA, INDC(NDS)-0833, 2021). A site's number counts its element's sites in the structure's order.", "Spin–orbit coupling is left out, which can move the gradients at and beside Yb, Pt and In. In our tests it moved some heavy elements' by next to nothing, and Bi's in Bi₂Se₃ by over half.", "We haven't compared a gradient at Pt with measurement, so the known error doesn't cover it.", "The remaining notes are on the crystal's structure and ground state.", "r²SCAN binds trivalent Yb too weakly, by about 0.6 eV for each Yb atom beyond its usual error, and divalent YbCl₂ by 0.4, in our tests against measurement. It also puts Yb's filled 4f levels too high, which narrows the gap of a compound of divalent Yb or closes it."], "caution": "Some of these results are doubtful; see the notes after them.", "values": {"sites": {"Yb": {"Vzz_1e21_V_per_m2": null}, "Pt": {"Vzz_1e21_V_per_m2": 5.64, "asymmetry": 0.0, "Vzz_axis": "along c"}, "In1": {"Vzz_1e21_V_per_m2": -9.86, "asymmetry": 0.75, "isotope": "115In", "quadrupole_coupling_size_MHz": 184, "highest_NQR_line_MHz": 29.2}, "In2": {"Vzz_1e21_V_per_m2": -16.9, "asymmetry": 0.27, "isotope": "115In", "quadrupole_coupling_size_MHz": 315, "highest_NQR_line_MHz": 52.1}, "In3": {"Vzz_1e21_V_per_m2": -6.82, "asymmetry": 0.99, "isotope": "115In", "quadrupole_coupling_size_MHz": 127, "highest_NQR_line_MHz": 19.4}}}, "structure": {"cell": {"a": 4.433, "b": 16.513, "c": 7.616}, "sites": [["Yb", "4c", 0, 0.3699, 0.25], ["Pt", "4c", 0, 0.7278, 0.25], ["In", "4a", 0, 0, 0], ["In", "4c", 0, 0.5633, 0.25], ["In", "8f", 0, 0.1816, 0.0482]], "relaxed_in": "r²SCAN", "starting_structure": "a measured one from the Crystallography Open Database"}, "ground_state": {"method": "r²SCAN", "program": "dft", "energy_above_hull_meV_per_atom": 13, "magnetic_order": "none"}, "notes_on_the_results": {"notes": ["In 10²¹ V/m², Vzz comes out as +14.4 (asymmetry 0.11) at Yb. That isn't given as a value, since the f shell may be partly filled, and this calculation can't be relied on for which of its orbitals are filled.", "By Löwdin's projections in the DFT code, Pt's d orbitals hold 9.06 electrons, and dxy + dx²−y² − (dxz + dyz)/2 − dz² is 0.00, with z along the axis of Vzz. These counts move charge from anions to cations, so they compare only between sites with like neighbours, and to about 0.03 electron. A positive imbalance makes Vzz more positive, but uneven p orbitals, which aren't counted, often outweigh it.", "The gradient at Pt is what is left of large parts that cancel.", "At In1, In2 and In3, a coarser mesh of k-points may change the gradient by up to a quarter, or by 0.04 × 10²¹ V/m² where it is small.", "Where the asymmetry is near 1, Vzz's sign and axis say little.", "The remaining notes are on the crystal's structure and ground state.", "Spin–orbit coupling takes the ground state's density of states at the Fermi level from 0.46 to 0.83 per eV per atom. So large a change may come from a sharp peak, and is then unreliable."]}, "run_times": {"this_property": ["r²SCAN single point with electric field gradients (12 atoms, 756 k-points): 83 s on 4 vCPUs (Intel Xeon).", "r²SCAN single point with electric field gradients on a coarser k-mesh as a check (12 atoms, 360 k-points): 82 s on 4 vCPUs (Intel Xeon).", "r²SCAN single point (12 atoms, 360 k-points): 27 s on 16 vCPUs (AMD EPYC).", "Together these used 18 vCPU-minutes."]}}